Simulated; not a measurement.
{"step": "Mo(CO)6* → Mo(CO)5* + CO*", "covered_by": "N(CH3)2*, 6 in the cell, or 3.6 a nm²", "face": "tetragonal MoSi₂(112)", "about": "Part of a network of reactions for the thermal atomic layer deposition of MoSi2 on itself. The slab was cut from the crystal at rev-vdW-DF2's lattice (a = 3.215, c = 7.867 Å), and is 8.3 Å thick, with its lowest 57% of atoms held and Si outermost. In rev-vdW-DF2 it had the lowest surface energy of 19 endings of 9 low-index faces that aren't polar, each in its smallest cell, at chemical potentials midway between those of the film's equilibria with its two neighbouring solids. In rev-vdW-DF2's tests of this slab with Cl, CO and an adatom, a finer k-mesh than the energies' moved an energy of adsorption by up to 0.02 eV (1.8%), a wider cell (where the site was the same) by 0.03 eV (2.3%), and more held layers by 0.09 eV (7.4%), where the percentages are of those energies' mean size. Its outer atoms shift off their symmetric places, in patterns that lie within 0.02 eV a cell of one another. The film is taken to be this form of the crystal, though it may grow in another, or be amorphous.", "method": "Plane-wave PAW DFT in our DFT code. rev-vdW-DF2 made the structures and vibrations, from starts that learned potentials proposed, and r²SCAN+rVV10, optB88-vdW and RPBE are single points on those structures. optB88-vdW is close kin to rev-vdW-DF2, so their agreement shows little. RPBE has no dispersion, so it binds large fragments too weakly, to the slab and to each other. A star marks what is adsorbed. Energies are electronic, with no zero-point energy unless they say so. PET-MAD ran with D3 dispersion. The slab is Mo32Si80, with its lowest 64 atoms held, in a cell of 1.65 nm² by 27.5 Å, with a dipole correction. Its k-mesh is 2×2 shifted for structures and 2×2 shifted for energies, which are extrapolated from a Gaussian smearing of 0.2 eV. Each energy had a search for lower electronic states. rev-vdW-DF2's also tested for a magnet, and the other methods have spin only where it found one. In a bond or a structure the slab's atoms are marked (s) and the layer's (l), and z is from the slab's highest atom under the layer alone. Atoms count as bonded within 1.22 times the sum of their covalent radii plus 0.1 Å, and hollows of different stacking aren't told apart. Wavenumbers are with the slab held still, so by the reduced mass the stretch of a bond to one of its atoms is too low, by up to about half where that atom is much the lighter. The layer is held still too, so the stretch of a heavy atom's bond to one of its light atoms can be several times too low. The layer's copies are spectators, and whatever the equation names is added to them. Every structure has that same count, which stay whole on the slab but are arranged anew, and its energy is taken against the layer alone, as its own search arranged it, which needn't be the lowest way. What is added can squeeze the spectators into the rest of a small cell, which can cost more than on a wide face at this coverage. Only a metal atom that is added, bare or in a complex, may bond to spectators, and not if one of its ligands is their like. Any other bond to one counts as another species, and so as another step. Whether such a layer would form, or last at a process's temperature, isn't tested here. Each reactant and product is at its lowest found, in a cell of its own with the whole layer. But Mo(CO)6* was sought by landing the free molecule, so a lower form may lie behind a barrier. A path may pass through such a form, and the values still count from the given one.", "the_layer_alone_in_rev-vdW-DF2": {"copies_by_their_bonds": {"N to 1 Si": 6}}, "search": "The learned potential PET-MAD began 18 scans and 40 guesses with the bonds half made, tried tops in 80 further arrangements of the spectators, and refined the lowest. DFT tried 3 of its lowest paths, and a lower one may exist. Moves between sites, of the spectators too, are taken to be faster than the step.", "known_errors": ["Against 15 barriers of small molecules on Ru, Rh, Ir and NiAl, derived from measurements (three are those of functionals that match molecular beams, one of them RPBE), the mean absolute error was 0.41 eV (46% of the mean size) in rev-vdW-DF2, 0.50 (55%) in r²SCAN+rVV10, 0.35 (39%) in optB88-vdW and 0.16 (18%) in RPBE. On average rev-vdW-DF2 put the 7 from the gas 0.56 eV (77%) too low, the 5 splittings on the surface 0.29 eV (31%) too low and the 3 recombinations 0.28 eV (22%) too high. In rev-vdW-DF2, 29 differences between them of over 0.2 eV (0.87 on average) were 58% off, and 86% had the right sign. So rev-vdW-DF2 missed our pass mark (0.2 eV and 25%, with differences under 50% off and 85% right in sign). RPBE met it. Trends between faces are barely tested. No measured case had a halogen, a precursor or a large ligand, or was on Mo or a silicide.", "In all 26 whole reactions that were checked against tabulated enthalpies (of metal halides, carbonyls and RuO₄), all four methods put the way from the gaseous precursor to the film too far uphill, by a mean 1.6 to 1.9 eV a molecule (47% to 57% of the mean size). Their spread doesn't show this error, and how it's shared among the steps is unknown.", "That check is of clean faces. Among spectators only two values were checked, water's binding among O on Ru and CO's barrier to burning among O on Rh (with 0.44 of a layer, against the measured 0.5), and the mean absolute error was 0.18 eV (20% of the mean size) in rev-vdW-DF2, 0.33 (37%) in r²SCAN+rVV10, 0.18 (21%) in optB88-vdW and 0.27 (30%) in RPBE. These are too few for a pass.", "A lower arrangement may exist. A fragment that is no step's reactant has seldom had such a start.", "Of 161 random states and tops on covered faces, a search twice as long from another seed found one lower by over 0.1 eV for 29 (18%), by 1.12 eV at most, and only a higher one for 25. It found one for 1 of the 2 that had none.", "In 14 random cases with no spin in the narrower cells, VASP's r²SCAN+rVV10 gave the saddles' heights over their two ends within 0.008 eV of this program's on average (1.0% of their mean size), and 0.04 eV at worst."], "outcome": "The top is a saddle that was converged on DFT's forces, with a negative curvature along its mode. DFT relaxations from its two sides gave the structures before and after it. Those could stop at 0.05 eV/Å, so either may be a shelf and no true minimum.", "top_above_the_reactants_eV": {"covered": {"rev-vdW-DF2": 1.59, "r²SCAN+rVV10": 1.34, "optB88-vdW": 1.74, "RPBE": 4.33, "range": "2.99 eV, 133% of their mean size (0.40 eV without RPBE)"}, "clean": {"rev-vdW-DF2": 0.68, "r²SCAN+rVV10": 0.76, "optB88-vdW": 0.71, "RPBE": 0.82}}, "top_above_the_free_molecule_eV": {"covered": {"rev-vdW-DF2": 1.19, "r²SCAN+rVV10": 0.86, "optB88-vdW": 1.13, "RPBE": 4.62, "range": "3.76 eV, 193% of their mean size (0.33 eV without RPBE)", "signs": "agree"}, "clean": {"rev-vdW-DF2": 0.14, "r²SCAN+rVV10": 0.14, "optB88-vdW": 0.07, "RPBE": 1.83}}, "rise_of_the_top_from_the_clean_face_eV": {"rev-vdW-DF2": 1.05, "r²SCAN+rVV10": 0.72, "optB88-vdW": 1.06, "RPBE": 2.79, "range": "2.07 eV, 147% of their mean size (0.34 eV without RPBE)", "signs": "agree"}, "rates": {"about": "By transition-state theory, at kT/h over the highest in free energy of the top and the two sides, with no tunnelling, diffusion or count of equivalent paths. Where two fragments meet, a constant is per site, and is to be multiplied by both coverages. The adsorbate's atoms vibrate harmonically on a rigid slab, with imaginary modes and those under 50 cm⁻¹ raised to that, which understates the entropy of what is loosely bound. They leave out the layer's own vibrations and the entropy of its arrangements. The products apart have no energy here, so no rise to them is counted.", "°C": [200, 300, 400], "forward": {"rev-vdW-DF2_zero_point_change_to_the_top_eV": -0.05, "rev-vdW-DF2_prefactor_over_the_top_at_300_°C_per_s": "2.2e+09", "log10_rate_constant_per_s": {"rev-vdW-DF2": [-7.0, -4.2, -2.2], "r²SCAN+rVV10": [-4.3, -2.0, -0.4], "optB88-vdW": [-8.6, -5.5, -3.3], "RPBE": [-36.2, -28.3, -22.8], "range": [31.9, 26.3, 22.4], "range_without_RPBE": [4.3, 3.5, 2.9]}}, "from_the_gas": {"about": "Of an ideal gas that is trapped at every collision, and then either leaves or takes this step, on 15 sites a nm². It assumes a free way to where the path begins, which may be a ready hole in the layer, so the real chance may be orders of magnitude lower.", "collisions_per_site_and_s_at_10_Pa": [5000.0, 4500.0, 4200.0], "log10_chance_per_collision_if_the_way_in_is_free": {"rev-vdW-DF2": [-20.0, -17.7, -16.1], "r²SCAN+rVV10": [-16.5, -14.8, -13.6], "optB88-vdW": [-19.4, -17.2, -15.7], "RPBE": [-56.5, -47.9, -41.8], "range": [40.0, 33.1, 28.2], "range_without_RPBE": [3.5, 2.9, 2.5]}}}, "in_rev-vdW-DF2": {"apart": {"Mo(CO)6*": "it lies clear of the slab"}, "along_the_path": {"before": {"eV_against_the_top_on_the_structures_mesh": -0.65, "parting_Mo1–C4_Å": 2.06, "bonded": "Mo to 1 Si; C to 1 Mo and 1 Si; O to 1 Si"}, "top": {"eV_against_the_top_on_the_structures_mesh": 0.0, "parting_Mo1–C4_Å": 2.46, "bonded": "Mo to 1 Mo and 2 Si; C to 1 Si; C to 1 Mo and 1 Si; O to 1 Si"}, "after": {"eV_against_the_top_on_the_structures_mesh": -0.25, "parting_Mo1–C4_Å": 3.43, "bonded": "Mo to 1 Mo and 2 Si; C to 1 Si; C to 1 Mo and 1 Si; O to 1 Si"}}, "at_the_top": {"bonds_to_the_slab_Å": {"Mo1–Si(s)": [2.79, 3.04], "Mo1–Mo(s)": [3.32], "C4–Si(s)": [1.89], "C8–Mo(s)": [2.11], "C8–Si(s)": [2.14], "O9–Si(s)": [1.75]}, "own_bonds_Å": {"Mo1–C2": 2.01, "C2–O3": 1.16, "Mo1–C4": 2.46, "C4–O5": 1.18, "Mo1–C6": 2.08, "C6–O7": 1.17, "Mo1–C8": 2.13, "C8–O9": 1.32, "Mo1–C10": 2.0, "C10–O11": 1.16, "Mo1–C12": 2.01, "C12–O13": 1.16}, "bader_charge_e": -1.92, "bader_charges_e": {"Mo1": 1.31, "C2": 0.86, "O3": -1.1, "C4": 0.31, "O5": -1.07, "C6": 0.7, "O7": -1.14, "C8": 0.02, "O9": -1.3, "C10": 0.85, "O11": -1.11, "C12": 0.87, "O13": -1.11}, "work_function_eV": {"the_layer_alone": 3.75, "with_it": 4.24}, "wavenumbers_cm-1": "45i 41 58 64 85 96 101 111 117 134 146 151 164 185 245 331 345 358 373 383 389 407 412 429 440 453 470 477 497 513 532 551 602 1166 1758 1844 1944 1947 1995", "to_the_nearest_spectators_Å": ["C4–H(l) 2.44", "O13–H(l) 2.50", "O9–H(l) 2.70"], "structure_Å": "Mo1 0.00 0.00 1.97; C2 -0.85 -0.56 3.70; O3 -1.32 -0.86 4.71; C4 0.33 -2.42 1.67; O5 0.50 -3.27 2.48; C6 -2.00 -0.32 1.52; O7 -3.08 -0.73 1.65; C8 1.69 0.75 0.90; O9 2.71 1.44 1.39; C10 0.06 1.82 2.79; O11 0.21 2.77 3.43; C12 1.57 -0.49 3.14; O13 2.34 -0.78 3.94; Mo(s) 1.25 0.24 -1.10; Si(s) -1.26 1.14 -0.55; Si(s) -0.12 -1.89 -0.08; Si(s) 3.23 1.66 -0.26; H(l) -2.01 -3.05 1.82; H(l) 4.72 -1.13 3.25; H(l) 4.10 3.74 1.63"}}, "notes": ["Mo(CO)6* is bound differently on the clean face (Mo to 1 Si; C to 2 Si; O to 1 Si), so the two faces' values are of unlike states.", "In RPBE the reactant lies above the free molecule at this structure, so barriers and rates from that state mean little there."], "doubts": ["Some of these results are doubtful; see the notes after them."], "notes_on_the_results": {"doubts": ["In rev-vdW-DF2 1 of 4 starts of Mo(CO)6* on the clean face didn't stay as they were. The lowest of those became Mo(CO)5* + CO*, 0.20 eV below the given state, which may be short-lived."]}, "run_times": ["a search for a fragment's layers with the learned potential PET-MAD (229 atoms): 10,271 s on 16 vCPUs (AMD EPYC).", "anneals by molecular dynamics, and relaxations with a learned potential, and not DFT (166 atoms): 111 s on one shared H100.", "relaxations with a learned potential, and not DFT (166 atoms): 2 s on one shared H100.", "rev-vdW-DF2 relaxation of a slab in our DFT code, 4 runs (166 atoms): 361 to 443 s each on 16 vCPUs (AMD EPYC).", "rev-vdW-DF2 single point on a slab in our DFT code, with a search for lower electronic states, 4 runs (166 to 179 atoms): 38 to 684 s each on 16 vCPUs (AMD EPYC, Intel Xeon).", "a search for a fragment's poses with the learned potential PET-MAD (125 atoms): 2,367 s on 16 vCPUs (AMD EPYC).", "a search for a step's saddles with the learned potential PET-MAD, 2 runs (125 to 179 atoms): 2,183 to 4,874 s each on 16 vCPUs (AMD EPYC, Intel Xeon).", "a search for a fragment's poses among spectators with the learned potential PET-MAD (179 atoms): 2,625 s on 16 vCPUs (Intel Xeon).", "rev-vdW-DF2 search for a saddle and its ends in our DFT code, with the learned potential PET-MAD choosing the steps (179 atoms): 1,461 s on 16 vCPUs (AMD EPYC).", "r²SCAN+rVV10 single point on a slab in our DFT code, with a search for lower electronic states, 2 runs (166 to 179 atoms): 119 to 191 s each on 16 vCPUs (AMD EPYC, Intel Xeon).", "optB88-vdW single point on a slab in our DFT code, with a search for lower electronic states, 2 runs (166 to 179 atoms): 131 to 132 s each on 16 vCPUs (Intel Xeon).", "RPBE single point on a slab in our DFT code, with a search for lower electronic states, 2 runs (166 to 179 atoms): 54 to 71 s each on 16 vCPUs (Intel Xeon).", "rev-vdW-DF2 force constants of an adsorbate by finite differences in our DFT code, 3 runs (179 atoms): 560 to 967 s each on 16 vCPUs (AMD EPYC, Intel Xeon)."]}